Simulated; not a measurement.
{"formula": "Nb5Ga3", "space_group": "I4/mcm", "property": "relaxed structure and formation energy", "method": {"name": "r²SCAN", "program": "dft", "known_error": "On alloys and other crystals with few anions or none in our tests, it missed measured formation enthalpies by 0.05 eV per atom and volumes by 1.5% on average. Its competing phases and elements may have used one too. Put on one zero, their energies agreed within 0.13 meV per atom in nine of ten, but about one magnetic run in fifty ended in another state."}, "notes": ["A learned potential took the relaxation's first steps, and DFT finished it. No distortion of lower symmetry was looked for, except any that an order of spins or orbitals brings, so the crystal may be unstable against one.", "The hull is built from a list of measured and predicted phases of these elements, in the same method. Most of those were relaxed by a learned potential and then loosely by DFT, which in a few left the potential's cell as it was.", "In our tests the cohesive energies of 22 transition metals missed by 0.4 eV per atom on average, and a compound carries its elements' errors in proportion.", "The states at the Fermi level are averaged over about 0.1 eV.", "A label such as Nb1 counts that element's sites, in the structure's order.", "The formation energy is relative to bcc Nb and α-Ga.", "The relaxed crystal is itself among the listed phases, one from the Materials Project."], "structure": {"cell": {"a": 10.318, "c": 5.053}, "sites": [["Nb", "4b", 0, 0.5, 0.25], ["Nb", "16k", 0.0759, 0.2207, 0], ["Ga", "4a", 0, 0, 0.25], ["Ga", "8h", 0.1652, 0.6652, 0]], "relaxed_in": "r²SCAN", "before_relaxation": {"source": "a calculated one from the Materials Project", "space_group": "I4/mcm", "cell": {"a": 10.332, "c": 5.087}, "sites": [["Nb", "4b", 0, 0.5, 0.25], ["Nb", "16k", 0.0761, 0.2209, 0], ["Ga", "4a", 0, 0, 0.25], ["Ga", "8h", 0.1651, 0.6651, 0]]}}, "values": {"formation_energy_eV_per_atom": -0.411, "energy_above_hull_meV_per_atom": 10, "cohesive_energy_eV_per_atom": 5.5, "band_gap_eV": 0.0, "states_at_fermi_level_per_eV_per_atom": 0.52, "unenhanced_sommerfeld_coefficient_mJ_per_K2_per_mol_of_atoms": 1.24, "density_g_per_cm3": 8.32, "volume_Å3_per_atom": 16.81, "magnetic_order": "none", "dimensions_of_bonding": 3, "is_polar": false, "nearest_neighbours_Å": {"Ga–Ga": 2.53, "Nb–Nb": 2.53, "Nb–Ga": 2.72}, "neighbours": {"Nb1": "10 Nb (2 at 2.53 and 8 at 3.24 Å) and 4 Ga at 2.72 Å", "Nb2": "6 Ga at 2.72 to 2.94 Å and 9 Nb at 2.97 to 3.41 Å", "Ga1": "2 Ga at 2.53 Å and 8 Nb at 2.72 Å", "Ga2": "10 Nb at 2.72 to 2.94 Å"}, "lowest_mixture_of_other_formulas": [{"formula": "Nb3Ga2", "space_group": "P4/mbm", "share_of_atoms": 0.938, "formation_energy_eV_per_atom": -0.449, "structure_is_from": "the Materials Project"}, {"formula": "Nb", "share_of_atoms": 0.062}], "energy_above_that_mixture_meV_per_atom": 10}, "measured": ["The measured enthalpy of formation is −0.275 ± 0.018 eV per atom, by direct synthesis calorimetry, taken here to be of the form with space group I4/mcm (Meschel and Kleppa, Journal of Alloys and Compounds, 2000).", "A measured enthalpy of formation is usually for about 298 K, and from the elements in their standard states. It includes zero-point motion and the heat that the compound and its elements take up from 0 K, which a calculated formation energy leaves out.", "Measured: band gap 0 eV (tetragonal, a metal, no gap).", "Measured: formation enthalpy -212 kJ/mol (powder, high-temperature direct synthesis calorimetry).", "Measured: formation enthalpy -212 kJ/mol (give or take 0.018, by direct synthesis calorimetry).", "Measured: volume 16.78 Å³/atom (diffraction)."], "notes_on_the_results": {"notes": ["Another structure of this formula, one built by analogy with a form of La₅Ga₃, in space group I4/mcm too but with its atoms arranged differently, lies 11 meV per atom above the crystal.", "No lower state came from starting with parallel or opposed spins."]}, "run_times": {"relaxation_and_ground_state": ["r²SCAN single point, 6 runs (16 atoms): from 9 s (160 k-points, light settings) to 33 s (45 k-points, spin-polarised) on 4 vCPUs, summing to 1.9 min.", "r²SCAN single point, 5 runs (spin-polarised, light settings): from 10 s (16 atoms, 160 k-points) to 26 s (32 atoms, 80 k-points) on 16 vCPUs (AMD EPYC), summing to 81 s.", "r²SCAN relaxation (16 atoms, 160 k-points, 6 steps): 16 s on 16 vCPUs (AMD EPYC).", "r²SCAN single point with band energies (16 atoms, 160 k-points, bands at 129 k-points): 13 s on 16 vCPUs (AMD EPYC).", "Together these used 37 vCPU-minutes."]}}